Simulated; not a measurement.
{"what": "the Ga 2p XPS line, atom by atom", "series": ["the Ga 2p line in this stack, by the atom's bonds and depth, with typical atoms of the commonest and the most unlike bondings", "the core lines of Al₂O₃ on GaN(0001) and of stacks of the same bonding, by the channel's share of Al", "the Ga 2p line of Ga in each bonding at an interface, from that of the GaN there, by the stack"], "stack": "Al₂O₃ on GaN(0001)", "model": "The clean cell has 285 atoms and is 11.5 × 11.5 Å in the plane. It repeats 13 Å of GaN and 11 Å of amorphous Al₂O₃, with no vacuum. The cell is a periodic stack of 13 Å of GaN(0001), at its own r²SCAN lattice in the plane, and 11 Å of amorphous Al₂O₃, of about 3.2 g/cm³. The channel's two faces have 14 Ga–O, 12 N–Al, 3 N–H and 1 Ga–H bonds. The film has just enough oxygen to close every shell. The learned potentials NEP89 and PET-MAD melted the film and cooled it over about 110 ps, with restraints that kept the faces' chosen bonds, the layers and a small dipole, and hindered its crystallising. It was chosen from several such quenches for a clean gap and a weak field in the channel, in r²SCAN. r²SCAN made and undid 24 defects in it, to let it settle, and relaxed its atoms and its period. A real interface has many local structures, and this is only one model. The disorder of so small a cell leaves a built-in field of about 0.9 V/nm in the film, in HSE06, which shifts its levels with depth. The Al₂O₃ has partly ordered, following the crystal, with its O in five planes, so it is no true glass, though its band edges are taken as the glass's.", "method": "XPS binding energies by ΔSCF in VASP 6.6.1, with plane waves to 420 eV and PAW potentials, in the screened hybrid HSE06, the meta-GGA r²SCAN and the GGA PBEsol, each self-consistent. A binding energy is the total energy with one core electron taken from one atom, less the ground state's, with the atoms held. The valence electrons relax about the hole. The hole is spherical and has no spin, and the other core electrons are frozen, so there are no multiplets, spin–orbit splittings, satellites or widths. The structures were relaxed beforehand in our DFT code's HSE06. The runs have the one k-point (¼, ¼, ¼). The electron leaves the cell, and the hole's periodic images are removed by this study's own solution of Komsa and Pasquarello's model, with the layers' calculated optical permittivities. That leaves a lone hole at its nearest interface, with the thick layer on each side going on for ever, and with any layer of under 8.5 Å between them as it is. No layer has free carriers. The PAW files are Al_GW, Ga_d, H, N and O. VASP's warning from BRMIX comes once, as a charged cell's run starts from neutral atoms' densities, and is harmless there. Where mixing didn't settle, a run went on by direct minimisation, and any error from FEXCP is that first try's.", "known_errors": "Against measurements, this study's HSE06 values (r²SCAN's at metals) were off on average by 0.32 eV (28.4%) in 55 shifts of atoms at interfaces or defects (with the right sign in 50 of the 51 of 0.3 eV or more), 0.33 eV (12.1%) in 16 shifts between layers (with the right sign in 16 of the 16 of 0.3 eV or more) and 0.42 eV (42% of a typical shift of 1 eV) in 38 lines counted from another element's or from a metal's Fermi level. Our marks are 25% with nine right signs in ten for each of the first two groups, and 0.5 eV for the third. By those, the first misses. Without GeO₂'s values, whose miss led us to change Ge's PAW file, the first group was 0.29 eV (26.6%) off, and the first misses. 49 more measured values have no calculated one. A measured peak's assignment to a bonding is itself often inferred, and some were measured on another shell, as Ga's and Ge's 3d. Of the shifts in the first two groups, Ga's 6 were 0.39 eV (55%) off, too small. As a test of the frozen core, HSE06's shifts between gas molecules were set against all-electron ΔSCF in PySCF: Ga 2p was, on average over 2 shifts, 0.08 eV (5%) too large. In r²SCAN, a cell of twice the area moved six shifts in three clean stacks by up to 0.04 eV (4% of a shift of 1 eV), and a 4 × 4 mesh of k-points by up to 0.01. A shift between two layers includes this model's interface dipole. Its error can only be judged from the band offsets, which have the functional's own error too. In our DFT code's HSE06 its barrier for holes from GaN into amorphous Al₂O₃, at its (0001) face, is 0.65 eV (60%) under the median of 5 laboratories' measurements, which span 1.4 eV. In our DFT code's HSE06 its barrier for holes from GaN into amorphous Al₂O₃, at its (000-1) face, is 0.56 eV (28%) under one laboratory's measurement.", "conventions": "A shift is positive where the binding energy is higher, and counts from a layer's mean line in the clean stack: Ga 2p from that of the GaN. A mean line is that of the layer's regular inner atoms, with their mean initial state and the mean screening of up to three of them. A shift's initial-state part is that of the core's Kohn–Sham level in the ground state, and its final-state part is the rest, which comes from how the hole is screened. Each binding energy is calculated as a difference from the same line in a gas. A shift uses no measured value. The valence edge of GaN is its bulk's, at the layer's middle in the clean stack, in each functional's own bands, and a crystal's includes spin–orbit coupling. Its distance from this cell's last filled level is our DFT code's, with r²SCAN's for PBEsol. A measurement from the Fermi level is higher by that level's height over the edge. An IAO charge is an atom's charge in our DFT code's intrinsic atomic orbitals, in HSE06, without the hole. Atoms keep their numbers in the clean stack. A depth counts from the plane that divides two layers, which an interface's own atoms can lie on either side of. Interface 1 is the Ga face, (0001), of GaN under Al₂O₃. Interface 2 is the N face, (000-1), of GaN under Al₂O₃.", "mean_lines": [{"line": "Ga 2p", "layer": "GaN", "inner_atoms": 45, "of_which_a_hole_counts_in_the_mean": 1, "shift_eV": "the zero", "Ga 2p binding energy from the valence edge of GaN, less that of gaseous GaCl₃ from the vacuum, eV": {"HSE06": -11.11, "r²SCAN": -10.53, "PBEsol": -10.21}, "standard_deviation_of_their_initial_state_shifts_in_PBEsol_eV": 0.05, "slope_of_the_layer's_initial_state_shifts_along_z_in_PBEsol_eV_per_nm": -0.08, "part of the line that is screening by the other layers, in the continuum model, eV": 0.04}], "atoms_with_a_hole": [{"atom": "Ga82", "place": "6.1 Å into the GaN from interface 1", "bonds_angstrom": {"N64": 1.943, "N69": 1.946, "N68": 1.949, "N97": 1.949}, "iao_charge": 0.86, "Ga 2p shift, eV": {"HSE06": 0.0, "r²SCAN": 0.0, "PBEsol": 0.0}, "parts_of_PBEsol's_shift_eV": {"initial_state": 0.0, "final_state": 0.0}}, {"atom": "Ga144", "place": "0.9 Å into the GaN from interface 1", "bonds_angstrom": {"H159": 1.541, "N126": 1.96, "N130": 1.967, "N135": 1.974}, "iao_charge": 0.66, "Ga 2p shift, eV": {"HSE06": -0.31, "r²SCAN": -0.27, "PBEsol": -0.29}, "parts_of_PBEsol's_shift_eV": {"initial_state": -0.27, "final_state": -0.02}}, {"atom": "Ga143", "place": "0.9 Å into the GaN from interface 1", "bonds_angstrom": {"O158": 1.901, "N125": 1.94, "N129": 1.947, "N122": 1.949}, "iao_charge": 0.94, "Ga 2p shift, eV": {"HSE06": 0.21, "r²SCAN": 0.19, "PBEsol": 0.18}, "parts_of_PBEsol's_shift_eV": {"initial_state": -0.06, "final_state": 0.24}}, {"atom": "Ga27", "place": "1.7 Å into the GaN from interface 2", "bonds_angstrom": {"N9": 1.933, "N42": 1.936, "N12": 1.937, "N6": 1.956}, "iao_charge": 0.86, "Ga 2p shift, eV": {"HSE06": 0.12, "r²SCAN": 0.12, "PBEsol": 0.12}, "parts_of_PBEsol's_shift_eV": {"initial_state": 0.05, "final_state": 0.07}}], "agreement_of_the_functionals_on_those_shifts": {"margin": 0.1, "all methods": {"on_each_atom's_sign": {"agree": 3, "disagree": 0, "too_close_to_tell": 1}, "on_each_pair's_order": {"agree": 5, "disagree": 0, "too_close_to_tell": 1}}, "r²SCAN against HSE06": {"on_each_atom's_sign": {"agree": 3, "disagree": 0, "too_close_to_tell": 1}, "on_each_pair's_order": {"agree": 5, "disagree": 0, "too_close_to_tell": 1}, "mean_difference": 0.005, "mean_absolute_difference_as_percent_of_the_mean_size": 9.4, "mean_absolute_difference_in_changes_between_atoms_as_percent_of_their_mean_size": 10.7}, "PBEsol against HSE06": {"on_each_atom's_sign": {"agree": 3, "disagree": 0, "too_close_to_tell": 1}, "on_each_pair's_order": {"agree": 5, "disagree": 0, "too_close_to_tell": 1}, "mean_difference": -0.0025, "mean_absolute_difference_as_percent_of_the_mean_size": 7.8, "mean_absolute_difference_in_changes_between_atoms_as_percent_of_their_mean_size": 8.9}}, "PBEsol's initial-state shifts of all the Ga atoms, with no hole": [{"layer": "GaN", "bonded_to": "three N and one H", "atoms": 1, "mean_eV": -0.27}, {"layer": "GaN", "bonded_to": "four N", "atoms": 60, "mean_eV": 0.02, "range_eV": [-0.11, 0.23]}, {"layer": "GaN", "bonded_to": "three N and one O", "atoms": 14, "mean_eV": -0.08, "range_eV": [-0.29, 0.15]}], "median minutes for one hole on 32 CPUs, with each functional starting from the last one's orbitals": {"PBEsol": 5.5, "r²SCAN": 6.3, "HSE06": 44.9}, "run_times": ["single points of the ground state in VASP, in PBEsol, then r²SCAN, then HSE06 (285 atoms): 4,113 s on 32 vCPUs (AMD EPYC).", "single points with a core hole in VASP, in PBEsol, then r²SCAN, then HSE06, 4 runs (285 atoms): 2,909 to 4,733 s each on 32 vCPUs (AMD EPYC)."]}